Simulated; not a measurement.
{"formula": "ScPdZn", "space_group": "Cmcm", "property": "surface energy and work function", "of": {"face": "(1 3 0)", "termination": "Pd, with Sc at 0.22 Å beneath it as cut"}, "method": {"name": "r²SCAN on a slab", "program": "dft", "known_error": "In our r²SCAN tests, work functions were 0.2 eV too low on average and up to 0.7 (37 faces of 16 crystals), and five elements' mean surface energies within 21% of measurement; compounds' are untested."}, "notes": ["The surface stress is rough: in our test on one face of a metal, it went from 0.8 to 1.9 N/m with the mesh and the thickness.", "The cut breaks 19.4 Sc–Zn (2.97 to 3.14 Å), 9.7 Pd–Zn (2.66 Å), 9.7 Sc–Pd (2.76 to 2.79 Å), 4.8 Pd–Pd (3.15 Å) and 4.8 Sc–Sc (3.47 Å) bonds per nm², for the two new faces together.", "The slab is bare and stoichiometric. A learned potential (PET-OMat) chose its cut and starting positions, from which r²SCAN relaxed it. A reconstruction may have been missed, and no other thickness was tried."], "caution": "The crystal's structure or ground state is in some doubt; see the notes after the results.", "values": {"surface_energy_J_per_m2": 1.31, "work_function_eV": 3.77, "tensile_surface_stress_averaged_over_directions_N_per_m": 1.1, "outer_atoms_move_out_from_slab_middle_A": {"Pd": -0.22}}, "structure": {"cell": {"a": 4.286, "b": 9.104, "c": 5.243}, "sites": [["Sc", "4c", 0, 0.2929, 0.25], ["Pd", "4c", 0, 0.5961, 0.25], ["Zn", "4a", 0, 0, 0]], "relaxed_in": "r²SCAN", "starting_structure": "a calculated one from the Materials Project", "slab": {"atoms": 30, "thickness_A": 12.4, "surface_cell": {"a": 5.24, "b": 7.88, "gamma": 90.0}}}, "ground_state": {"method": "r²SCAN", "program": "dft", "energy_above_hull_meV_per_atom": 0, "magnetic_order": "none"}, "notes_on_the_results": {"notes": ["The remaining notes are on the crystal's structure and ground state.", "Learned potentials relaxed some other structures of this formula and put them higher, and DFT didn't calculate them, so one may still be lower."]}, "run_times": {"this_property": ["The learned potential PET-OMat, first guess at the structure, which DFT may not use (6 atoms): 8 s on 4 vCPUs (AMD EPYC).", "The learned potential PET-OMat, screening and relaxations of candidate slabs, 3 runs (at most 112 atoms): from 27 s (1 face) to 3.2 min (13 faces) on 16 vCPUs (AMD EPYC), summing to 4.1 min.", "r²SCAN relaxation in a fixed cell, 5 runs (cell with vacuum): from 19 s (18 atoms, 63 k-points, 4 steps) to 58 s (36 atoms, 36 k-points, 5 steps) on 16 vCPUs (AMD EPYC), summing to 3.0 min.", "r²SCAN single point, 10 runs: from 11 s (6 atoms, 13×13×13 k-mesh) to 56 s (36 atoms, 78 k-points, cell with vacuum) on 16 vCPUs (AMD EPYC), summing to 5.0 min.", "Together these used 3.3 vCPU-hours.", "These runs were for 5 cuts of its faces together."]}}